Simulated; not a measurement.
{"material": "WB on β-Ga₂O₃(001)", "family": "contacts to zinc oxide and gallium oxide", "design": {"semiconductor": "beta-Ga2O3", "face": "(001)", "contact": "WB"}, "name": "WB on β-Ga₂O₃(001)", "semiconductor": "beta-Ga2O3", "semiconductor_face": "(001)", "contact": "WB", "contact_structure": "relaxed from COD 9008954", "contact_space_group": "I4_1/amd", "spin": "none, so any magnetic order is left out", "terminating_element": null, "segregated_element": null, "method": "Periodic cells of alternating semiconductor and contact, each with two interfaces and its own orientation of the contact, which takes the strain. The learned potential PET-MAD chose each cell's endings and arrangement. The DFT code then relaxed all but the semiconductor's middle in r²SCAN (PAW, 480 eV). A barrier joins r²SCAN's Fermi level to the bulk's HSE06 band edges through the electrostatic potential in that middle. It and the interface energy are means of the cell's two interfaces. The interface energy is against the bulk semiconductor and the strained contact, whose strain energy is the learned potential's, at the chemical potentials given, which are in the middle of any range that is left free, and against the pure element for any added atoms. That with no reservoir has each cell at the potentials that favour it least, of those that the two crystals allow. A relaxation has settled once its forces are under 0.12 eV/Å and the next step promises under 0.03 eV, or once they are under 0.35 eV/Å and two steps have gained under 0.03 eV.", "check_against_measurements": {"summary": "This method failed its comparison with measurements on such contacts. Against published electron barriers of 28 contacts on ZnO and β-Ga₂O₃, it was 0.57 eV off (root mean square), and 0.28 eV too low on average. The difference between two contacts was 0.75 eV off, which is worse than the 0.25 eV of predicting none, as it makes barriers vary with the metal far more than measured ones do. Compounds and interface energies are unchecked. That comparison came before the search was made to favour stoichiometric faces, and a rerun of most of its cases was still worse than predicting none. The calculated gaps of ZnO and β-Ga₂O₃ are only 2.50 and 4.19 eV, against a measured 3.35 (as quoted in Allen's thesis, University of Canterbury, 2008) and 4.88 (as quoted by Mock et al., Physical Review B 96, 245205, 2017), so hole barriers are probably too low. So these values are this method's, and aren't known to be a real contact's.", "properties": {}}, "notes": ["with one cell, the barrier is that of the arrangement found, and another search could give a different one", "every interface is clean and at 0 K; the search lets the outer 3 to 4 Å of each crystal mix, which for a reactive metal can take up most or all of the contact, as that may be only 11 Å thick", "the search is short and can miss the lowest arrangement, and the barriers have no image lowering or band bending", "the k-mesh is shifted to leave out the zone's centre, so states at a band's very edge aren't sampled; a negative barrier means that the Fermi level lies in the band, and its size is rough", "in choosing the cells, any more or less O than a stoichiometric face has was priced at whichever end of the semiconductor's range of chemical potentials favours it least"], "caution": "Some of these results are doubtful; see the notes after them.", "electron_barrier_eV": 1.19, "hole_barrier_eV": 2.99, "hse06_band_gap_eV": 4.19, "interface_energy_J_per_m2": 2.24, "interface_energy_with_no_reservoir_J_per_m2": 2.89, "values_are": "means over the cells", "cells_without_a_result": 0, "barrier_standard_error_eV": 0.27, "barrier_standard_error_is": "from the 0.27 eV by which such a contact's cells usually scatter", "chemical_potentials_against_the_elements_eV": {"Ga": -2.61, "O": -1.74, "W": -0.38, "B": -0.38}, "cells": [{"contact_face": "(001)", "contact_strains_percent": [-2.1, -2.9], "area_angstrom2": 74.5, "formula": "B80Ga64O96W64", "electron_barrier_eV": 1.19, "hole_barrier_eV": 2.99, "interface_energy_J_per_m2": 2.24, "k_mesh": [4, 2, 1], "largest_force_eV_per_angstrom": 0.107, "relaxation_settled": true, "thickest_mixed_layer_angstrom": 0.0, "contact_atoms": 144, "contact_atoms_over_3.6_angstrom_from_the_semiconductors": 96, "structure_from_the_learned_potential": {"lattice_angstrom": [[-6.077, 0.0, 0.0], [0.0, -12.256, 0.0], [1.526, 2.401, 42.398]], "species": ["W", "W", "W", "W", "W", "W", "W", "W", "B", "B", "B", "B", "B", "B", "B", "B", "B", "B", "B", "B", "B", "B", "B", "B", "O", "O", "O", "O", "Ga", "Ga", "Ga", "Ga", "O", "O", "O", "O", "Ga", "Ga", "Ga", "Ga", "O", "O", "O", "O", "O", "O", "O", "O", "Ga", "Ga", "Ga", "Ga", "O", "O", "O", "O", "Ga", "Ga", "Ga", "Ga", "O", "O", "O", "O", "O", "O", "O", "O", "Ga", "Ga", "Ga", "Ga", "O", "O", "O", "O", "Ga", "Ga", "Ga", "Ga", "O", "O", "O", "O", "O", "O", "O", "O", "Ga", "Ga", "Ga", "Ga", "O", "O", "O", "O", "Ga", "Ga", "Ga", "Ga", "O", "O", "O", "O", "O", "O", "O", "O", "Ga", "Ga", "Ga", "Ga", "O", "O", "O", "O", "Ga", "Ga", "Ga", "Ga", "O", "O", "O", "O", "O", "O", "O", "O", "Ga", "Ga", "Ga", "Ga", "O", "O", "O", "O", "Ga", "Ga", "Ga", "Ga", "O", "O", "O", "O", "O", "O", "O", "O", "Ga", "Ga", "Ga", "Ga", "O", "O", "O", "O", "Ga", "Ga", "Ga", "Ga", "O", "O", "O", "O", "O", "O", "O", "O", "Ga", "Ga", "Ga", "Ga", "O", "O", "O", "O", "Ga", "Ga", "Ga", "Ga", "O", "O", "O", "O", "B", "B", "B", "B", "B", "B", "B", "B", "B", "B", "B", "B", "B", "B", "B", "B", "W", "W", "W", "W", "W", "W", "W", "W", "W", "W", "W", "W", "W", "W", "W", "W", "B", "B", "B", "B", "B", "B", "B", "B", "B", "B", "B", "B", "B", "B", "B", "B", "W", "W", "W", "W", "W", "W", "W", "W", "W", "W", "W", "W", "W", "W", "W", "W", "B", "B", "B", "B", "B", "B", "B", "B", "B", "B", "B", "B", "B", "B", "B", "B", "W", "W", "W", "W", "W", "W", "W", "W", "W", "W", "W", "W", "W", "W", "W", "W", "B", "B", "B", "B", "B", "B", "B", "B", "B", "B", "B", "B", "B", "B", "B", "B", "W", "W", "W", "W", "W", "W", "W", "W"], "cartesian_positions_angstrom": [[-0.755, -7.187, -13.848], [-3.806, -1.059, -13.849], [-3.793, -7.187, -13.848], [-0.768, -1.059, -13.849], [-0.812, -10.241, -13.802], [-3.85, -10.241, -13.802], [-0.71, -4.112, -13.801], [-3.748, -4.112, -13.801], [-2.205, -5.653, -13.134], [-5.244, -5.653, -13.134], [-2.358, -11.781, -13.134], [-5.397, -11.781, -13.134], [-2.229, -2.577, -13.026], [-5.268, -2.577, -13.026], [-2.336, -8.706, -13.025], [-5.374, -8.706, -13.025], [-3.725, -2.524, -12.189], [-3.878, -8.651, -12.189], [-0.687, -2.524, -12.189], [-0.84, -8.651, -12.189], [-0.608, -5.712, -12.117], [-3.956, -11.839, -12.118], [-3.646, -5.712, -12.118], [-0.917, -11.839, -12.118], [-0.403, -5.832, -10.769], [-3.439, -5.832, -10.769], [-1.121, -11.961, -10.769], [-4.16, -11.961, -10.769], [-3.325, -2.759, -10.185], [-4.272, -8.887, -10.185], [-0.287, -2.759, -10.185], [-1.234, -8.887, -10.185], [-1.819, -3.747, -9.698], [-5.779, -9.876, -9.7], [-2.74, -9.876, -9.7], [-4.857, -3.748, -9.698], [-1.738, -5.611, -9.426], [-4.776, -5.612, -9.427], [-5.862, -11.739, -9.426], [-2.825, -11.74, -9.427], [-6.039, -1.388, -8.878], [-2.999, -1.389, -8.876], [-4.599, -7.517, -8.878], [-1.559, -7.516, -8.879], [-0.109, -5.512, -8.089], [-4.45, -11.64, -8.09], [-3.149, -5.511, -8.089], [-1.413, -11.639, -8.091], [-4.508, -1.282, -7.418], [-1.469, -1.281, -7.417], [-0.052, -7.409, -7.417], [-3.09, -7.409, -7.418], [-4.529, -3.174, -7.076], [-1.491, -3.173, -7.076], [-0.03, -9.302, -7.077], [-3.068, -9.302, -7.076], [-3.012, -4.16, -6.783], [-6.051, -4.16, -6.784], [-4.585, -10.288, -6.784], [-1.547, -10.288, -6.784], [-4.602, -7.046, -6.272], [-2.996, -0.917, -6.272], [-1.564, -7.045, -6.271], [0.043, -0.916, -6.271], [-4.563, -10.785, -5.03], [-3.033, -4.657, -5.03], [-1.525, -10.784, -5.03], [0.005, -4.656, -5.03], [-4.557, -7.505, -4.484], [-3.038, -1.377, -4.484], [-1.519, -7.505, -4.484], [0.0, -1.377, -4.484], [-4.557, -2.371, -4.196], [-3.038, -8.498, -4.196], [-1.519, -2.371, -4.196], [0.0, -8.498, -4.196], [-4.557, -4.28, -3.866], [-3.038, -10.408, -3.866], [-1.519, -4.28, -3.866], [0.0, -10.408, -3.866], [-4.557, -6.171, -3.178], [-3.038, -0.043, -3.178], [-1.519, -6.171, -3.178], [0.0, -0.043, -3.178], [-4.557, -10.242, -2.462], [-3.038, -4.115, -2.462], [-1.519, -10.242, -2.462], [0.0, -4.115, -2.462], [-4.557, -12.133, -1.775], [-3.038, -6.005, -1.775], [-1.519, -12.133, -1.775], [0.0, -6.005, -1.775], [-4.557, -1.787, -1.445], [-3.038, -7.915, -1.445], [-1.519, -1.787, -1.445], [0.0, -7.915, -1.445], [-4.557, -8.908, -1.156], [-3.038, -2.78, -1.156], [-1.519, -8.908, -1.156], [0.0, -2.78, -1.156], [-4.557, -5.652, -0.616], [-3.038, -11.78, -0.616], [-1.519, -5.652, -0.616], [0.0, -11.78, -0.616], [-4.557, -9.376, 0.616], [-3.038, -3.248, 0.616], [-1.519, -9.376, 0.616], [0.0, -3.248, 0.616], [-4.557, -6.119, 1.156], [-3.038, -12.247, 1.156], [-1.519, -6.119, 1.156], [0.0, -12.247, 1.156], [-4.557, -0.985, 1.445], [-3.038, -7.113, 1.445], [-1.519, -0.985, 1.445], [0.0, -7.113, 1.445], [-4.557, -2.894, 1.775], [-3.038, -9.022, 1.775], [-1.519, -2.894, 1.775], [0.0, -9.022, 1.775], [-4.557, -4.785, 2.462], [-3.038, -10.913, 2.462], [-1.519, -4.785, 2.462], [0.0, -10.913, 2.462], [-4.557, -8.857, 3.178], [-3.038, -2.729, 3.178], [-1.519, -8.857, 3.178], [0.0, -2.729, 3.178], [-4.557, -10.747, 3.866], [-3.038, -4.619, 3.866], [-1.519, -10.747, 3.866], [0.0, -4.619, 3.866], [-4.557, -0.401, 4.196], [-3.038, -6.529, 4.196], [-1.519, -0.401, 4.196], [0.0, -6.529, 4.196], [-4.557, -7.522, 4.484], [-3.038, -1.394, 4.484], [-1.519, -7.522, 4.484], [0.0, -1.394, 4.484], [-4.562, -4.242, 5.03], [-3.033, -10.369, 5.03], [-1.524, -4.242, 5.03], [0.006, -10.369, 5.03], [-4.601, -7.98, 6.272], [-2.994, -1.853, 6.272], [-1.562, -7.981, 6.272], [0.044, -1.854, 6.272], [-3.009, -10.868, 6.783], [-1.544, -4.741, 6.782], [-4.582, -4.74, 6.782], [-6.048, -10.868, 6.783], [-1.488, -11.854, 7.072], [-4.526, -11.854, 7.072], [-3.066, -5.726, 7.073], [-0.027, -5.727, 7.073], [-4.506, -1.49, 7.417], [-0.05, -7.618, 7.419], [-3.088, -7.618, 7.418], [-1.468, -1.49, 7.418], [-3.146, -9.516, 8.087], [-4.449, -3.388, 8.087], [-1.41, -3.389, 8.087], [-0.107, -9.516, 8.088], [-6.037, -1.383, 8.878], [-3.0, -1.383, 8.879], [-4.595, -7.513, 8.88], [-1.558, -7.512, 8.881], [-2.821, -3.29, 9.422], [-5.86, -3.29, 9.423], [-4.773, -9.419, 9.424], [-1.735, -9.419, 9.423], [-4.852, -11.282, 9.699], [-1.814, -11.282, 9.7], [-5.778, -5.152, 9.702], [-2.74, -5.152, 9.702], [-4.272, -6.14, 10.186], [-1.234, -6.139, 10.187], [-3.32, -0.011, 10.187], [-0.282, -0.012, 10.186], [-0.401, -9.202, 10.768], [-4.152, -3.072, 10.768], [-1.114, -3.072, 10.769], [-3.439, -9.202, 10.768], [-0.601, -9.308, 12.118], [-3.952, -3.182, 12.118], [-0.913, -3.182, 12.118], [-3.639, -9.308, 12.118], [-3.872, -6.377, 12.189], [-0.834, -6.377, 12.189], [-3.72, -0.249, 12.19], [-0.682, -0.249, 12.19], [-2.33, -6.319, 13.026], [-5.368, -6.319, 13.026], [-2.225, -0.192, 13.026], [-5.263, -0.192, 13.026], [-5.393, -3.244, 13.133], [-2.355, -3.244, 13.133], [-5.238, -9.372, 13.134], [-2.2, -9.372, 13.134], [-0.807, -4.783, 13.803], [-3.845, -4.783, 13.803], [-0.705, -10.912, 13.804], [-3.743, -10.912, 13.804], [-0.748, -7.837, 13.85], [-3.786, -7.837, 13.85], [-3.802, -1.709, 13.851], [-0.764, -1.709, 13.851], [-5.325, -6.304, 15.622], [-5.326, -3.252, 15.621], [-5.304, -0.176, 15.623], [-5.302, -9.38, 15.62], [-2.287, -6.304, 15.622], [-2.288, -3.252, 15.621], [-2.266, -0.176, 15.623], [-2.263, -9.38, 15.62], [-3.794, -7.843, 16.363], [-3.805, -4.777, 16.356], [-3.796, -1.716, 16.363], [-3.786, -10.905, 16.356], [-0.756, -7.843, 16.363], [-0.767, -4.777, 16.356], [-0.758, -1.716, 16.363], [-0.747, -10.905, 16.356], [-3.799, -6.31, 17.396], [-3.8, -3.248, 17.397], [-3.79, -0.182, 17.397], [-3.789, -9.376, 17.397], [-0.761, -6.31, 17.396], [-0.762, -3.248, 17.397], [-0.752, -0.182, 17.397], [-0.751, -9.376, 17.397], [-5.313, -7.845, 18.126], [-5.318, -4.781, 18.127], [-5.314, -1.717, 18.126], [-5.309, -10.909, 18.128], [-2.275, -7.845, 18.126], [-2.28, -4.781, 18.127], [-2.276, -1.717, 18.126], [-2.271, -10.909, 18.128], [-3.795, -9.375, 19.954], [-3.797, -6.312, 19.953], [-3.796, -3.247, 19.954], [-3.795, -0.184, 19.953], [-0.757, -9.375, 19.954], [-0.758, -6.312, 19.953], [-0.758, -3.247, 19.954], [-0.756, -0.184, 19.953], [-2.277, -7.844, 20.682], [-2.277, -4.78, 20.682], [-2.276, -1.716, 20.682], [-2.276, -10.908, 20.682], [-5.315, -7.844, 20.682], [-5.315, -4.78, 20.682], [-5.314, -1.716, 20.682], [-5.314, -10.908, 20.682], [-3.795, -7.843, 21.717], [-3.795, -4.779, 21.717], [-3.794, -1.715, 21.717], [-3.794, -10.907, 21.717], [-0.757, -7.843, 21.717], [-0.757, -4.779, 21.717], [-0.755, -1.715, 21.717], [-0.756, -10.907, 21.717], [-2.276, -9.376, 22.448], [-2.277, -6.311, 22.448], [-2.275, -3.248, 22.448], [-2.275, -0.183, 22.448], [-5.315, -9.376, 22.448], [-5.315, -6.311, 22.448], [-5.314, -3.248, 22.448], [-5.313, -0.183, 22.448], [-3.797, -7.842, 24.274], [-3.793, -4.779, 24.276], [-3.789, -1.715, 24.273], [-3.793, -10.907, 24.276], [-0.759, -7.842, 24.274], [-0.755, -4.779, 24.276], [-0.751, -1.715, 24.273], [-0.755, -10.907, 24.276], [-2.28, -9.373, 25.002], [-2.279, -6.311, 25.004], [-2.269, -3.245, 25.003], [-2.27, -0.184, 25.003], [-5.318, -9.373, 25.002], [-5.317, -6.311, 25.004], [-5.307, -3.245, 25.003], [-5.308, -0.184, 25.003], [-2.284, -7.844, 26.042], [-2.273, -4.778, 26.037], [-2.264, -1.716, 26.042], [-2.275, -10.906, 26.037], [-5.322, -7.844, 26.042], [-5.312, -4.778, 26.037], [-5.303, -1.716, 26.042], [-5.313, -10.906, 26.037], [-3.805, -9.371, 26.78], [-3.804, -6.319, 26.781], [-3.781, -3.243, 26.78], [-3.782, -0.191, 26.781], [-0.767, -9.371, 26.78], [-0.766, -6.319, 26.781], [-0.743, -3.243, 26.78], [-0.744, -0.191, 26.781]]}, "structure_relaxed_in_r2scan": {"lattice_angstrom": [[-6.077, 0.0, 0.0], [0.0, -12.256, 0.0], [1.524, 2.388, 42.437]], "species": ["W", "W", "W", "W", "W", "W", "W", "W", "B", "B", "B", "B", "B", "B", "B", "B", "B", "B", "B", "B", "B", "B", "B", "B", "O", "O", "O", "O", "Ga", "Ga", "Ga", "Ga", "O", "O", "O", "O", "Ga", "Ga", "Ga", "Ga", "O", "O", "O", "O", "O", "O", "O", "O", "Ga", "Ga", "Ga", "Ga", "O", "O", "O", "O", "Ga", "Ga", "Ga", "Ga", "O", "O", "O", "O", "O", "O", "O", "O", "Ga", "Ga", "Ga", "Ga", "O", "O", "O", "O", "Ga", "Ga", "Ga", "Ga", "O", "O", "O", "O", "O", "O", "O", "O", "Ga", "Ga", "Ga", "Ga", "O", "O", "O", "O", "Ga", "Ga", "Ga", "Ga", "O", "O", "O", "O", "O", "O", "O", "O", "Ga", "Ga", "Ga", "Ga", "O", "O", "O", "O", "Ga", "Ga", "Ga", "Ga", "O", "O", "O", "O", "O", "O", "O", "O", "Ga", "Ga", "Ga", "Ga", "O", "O", "O", "O", "Ga", "Ga", "Ga", "Ga", "O", "O", "O", "O", "O", "O", "O", "O", "Ga", "Ga", "Ga", "Ga", "O", "O", "O", "O", "Ga", "Ga", "Ga", "Ga", "O", "O", "O", "O", "O", "O", "O", "O", "Ga", "Ga", "Ga", "Ga", "O", "O", "O", "O", "Ga", "Ga", "Ga", "Ga", "O", "O", "O", "O", "B", "B", "B", "B", "B", "B", "B", "B", "B", "B", "B", "B", "B", "B", "B", "B", "W", "W", "W", "W", "W", "W", "W", "W", "W", "W", "W", "W", "W", "W", "W", "W", "B", "B", "B", "B", "B", "B", "B", "B", "B", "B", "B", "B", "B", "B", "B", "B", "W", "W", "W", "W", "W", "W", "W", "W", "W", "W", "W", "W", "W", "W", "W", "W", "B", "B", "B", "B", "B", "B", "B", "B", "B", "B", "B", "B", "B", "B", "B", "B", "W", "W", "W", "W", "W", "W", "W", "W", "W", "W", "W", "W", "W", "W", "W", "W", "B", "B", "B", "B", "B", "B", "B", "B", "B", "B", "B", "B", "B", "B", "B", "B", "W", "W", "W", "W", "W", "W", "W", "W"], "cartesian_positions_angstrom": [[-0.748, -7.174, -13.856], [-3.812, -1.046, -13.856], [-3.787, -7.174, -13.856], [-0.774, -1.046, -13.856], [-0.795, -10.226, -13.813], [-3.833, -10.226, -13.813], [-0.728, -4.098, -13.813], [-3.766, -4.098, -13.813], [-2.217, -5.643, -13.179], [-5.256, -5.643, -13.179], [-2.343, -11.771, -13.179], [-5.382, -11.771, -13.179], [-2.238, -2.568, -13.088], [-5.276, -2.568, -13.088], [-2.322, -8.696, -13.088], [-5.361, -8.696, -13.088], [-3.726, -2.514, -12.19], [-3.873, -8.642, -12.19], [-0.688, -2.514, -12.19], [-0.834, -8.642, -12.19], [-0.593, -5.729, -12.097], [-3.967, -11.857, -12.098], [-3.631, -5.729, -12.097], [-0.929, -11.857, -12.097], [-0.386, -5.834, -10.756], [-3.425, -5.834, -10.756], [-1.136, -11.961, -10.756], [-4.174, -11.961, -10.756], [-3.316, -2.763, -10.201], [-4.282, -8.891, -10.201], [-0.277, -2.762, -10.201], [-1.244, -8.89, -10.2], [-1.81, -3.747, -9.675], [-5.788, -9.875, -9.675], [-2.75, -9.876, -9.676], [-4.848, -3.747, -9.676], [-1.728, -5.603, -9.415], [-4.766, -5.604, -9.414], [-5.869, -11.731, -9.415], [-2.831, -11.732, -9.415], [-6.023, -1.38, -8.859], [-2.983, -1.381, -8.859], [-4.614, -7.508, -8.859], [-1.574, -7.507, -8.859], [-0.111, -5.503, -8.075], [-4.449, -11.63, -8.075], [-3.149, -5.502, -8.075], [-1.41, -11.631, -8.075], [-4.504, -1.274, -7.428], [-1.466, -1.274, -7.427], [-0.054, -7.402, -7.427], [-3.093, -7.402, -7.428], [-4.525, -3.161, -7.044], [-1.487, -3.161, -7.044], [-0.033, -9.289, -7.044], [-3.071, -9.289, -7.044], [-3.008, -4.149, -6.786], [-6.047, -4.149, -6.786], [-4.588, -10.277, -6.786], [-1.55, -10.277, -6.786], [-4.603, -7.045, -6.26], [-2.994, -0.917, -6.26], [-1.565, -7.045, -6.261], [0.045, -0.917, -6.261], [-4.563, -10.768, -5.02], [-3.032, -4.64, -5.02], [-1.525, -10.768, -5.02], [0.006, -4.64, -5.02], [-4.557, -7.505, -4.484], [-3.038, -1.377, -4.484], [-1.519, -7.505, -4.484], [0.0, -1.377, -4.484], [-4.557, -2.371, -4.196], [-3.038, -8.498, -4.196], [-1.519, -2.371, -4.196], [0.0, -8.498, -4.196], [-4.557, -4.28, -3.866], [-3.038, -10.408, -3.866], [-1.519, -4.28, -3.866], [0.0, -10.408, -3.866], [-4.557, -6.171, -3.178], [-3.038, -0.043, -3.178], [-1.519, -6.171, -3.178], [0.0, -0.043, -3.178], [-4.557, -10.242, -2.462], [-3.038, -4.115, -2.462], [-1.519, -10.242, -2.462], [0.0, -4.115, -2.462], [-4.557, -12.133, -1.775], [-3.038, -6.005, -1.775], [-1.519, -12.133, -1.775], [0.0, -6.005, -1.775], [-4.557, -1.787, -1.445], [-3.038, -7.915, -1.445], [-1.519, -1.787, -1.445], [0.0, -7.915, -1.445], [-4.557, -8.908, -1.156], [-3.038, -2.78, -1.156], [-1.519, -8.908, -1.156], [0.0, -2.78, -1.156], [-4.557, -5.652, -0.616], [-3.038, -11.78, -0.616], [-1.519, -5.652, -0.616], [0.0, -11.78, -0.616], [-4.557, -9.376, 0.616], [-3.038, -3.248, 0.616], [-1.519, -9.376, 0.616], [0.0, -3.248, 0.616], [-4.557, -6.119, 1.156], [-3.038, -12.247, 1.156], [-1.519, -6.119, 1.156], [0.0, -12.247, 1.156], [-4.557, -0.985, 1.445], [-3.038, -7.113, 1.445], [-1.519, -0.985, 1.445], [0.0, -7.113, 1.445], [-4.557, -2.894, 1.775], [-3.038, -9.022, 1.775], [-1.519, -2.894, 1.775], [0.0, -9.022, 1.775], [-4.557, -4.785, 2.462], [-3.038, -10.913, 2.462], [-1.519, -4.785, 2.462], [0.0, -10.913, 2.462], [-4.557, -8.857, 3.178], [-3.038, -2.729, 3.178], [-1.519, -8.857, 3.178], [0.0, -2.729, 3.178], [-4.557, -10.747, 3.866], [-3.038, -4.619, 3.866], [-1.519, -10.747, 3.866], [0.0, -4.619, 3.866], [-4.557, -0.401, 4.196], [-3.038, -6.529, 4.196], [-1.519, -0.401, 4.196], [0.0, -6.529, 4.196], [-4.557, -7.522, 4.484], [-3.038, -1.394, 4.484], [-1.519, -7.522, 4.484], [0.0, -1.394, 4.484], [-4.563, -4.258, 5.019], [-3.032, -10.386, 5.019], [-1.525, -4.258, 5.019], [0.006, -10.386, 5.019], [-4.602, -7.982, 6.26], [-2.992, -1.854, 6.26], [-1.564, -7.982, 6.26], [0.046, -1.854, 6.26], [-3.007, -10.877, 6.785], [-1.549, -4.749, 6.785], [-4.587, -4.749, 6.785], [-6.045, -10.877, 6.785], [-1.486, -11.865, 7.043], [-4.524, -11.865, 7.043], [-3.07, -5.737, 7.042], [-0.032, -5.737, 7.042], [-4.502, -1.496, 7.426], [-0.053, -7.624, 7.426], [-3.092, -7.624, 7.426], [-1.464, -1.496, 7.426], [-3.148, -9.523, 8.073], [-4.445, -3.395, 8.073], [-1.408, -3.395, 8.073], [-0.11, -9.523, 8.073], [-6.02, -1.388, 8.856], [-2.982, -1.389, 8.856], [-4.611, -7.517, 8.856], [-1.573, -7.517, 8.856], [-2.828, -3.293, 9.412], [-5.866, -3.293, 9.412], [-4.765, -9.421, 9.412], [-1.727, -9.421, 9.412], [-4.846, -11.278, 9.671], [-1.808, -11.278, 9.671], [-5.784, -5.149, 9.671], [-2.746, -5.149, 9.671], [-4.279, -6.134, 10.196], [-1.241, -6.134, 10.196], [-3.312, -0.006, 10.196], [-0.274, -0.006, 10.196], [-0.382, -9.19, 10.752], [-4.171, -3.062, 10.752], [-1.132, -3.062, 10.752], [-3.421, -9.19, 10.752], [-0.589, -9.294, 12.093], [-3.964, -3.166, 12.093], [-0.925, -3.166, 12.093], [-3.627, -9.294, 12.093], [-3.868, -6.381, 12.185], [-0.83, -6.381, 12.185], [-3.722, -0.253, 12.185], [-0.684, -0.253, 12.185], [-2.318, -6.326, 13.082], [-5.356, -6.326, 13.082], [-2.234, -0.198, 13.082], [-5.272, -0.198, 13.082], [-5.378, -3.251, 13.174], [-2.339, -3.251, 13.174], [-5.251, -9.379, 13.174], [-2.213, -9.379, 13.174], [-0.79, -4.796, 13.808], [-3.829, -4.796, 13.808], [-0.723, -10.924, 13.808], [-3.762, -10.924, 13.808], [-0.744, -7.848, 13.851], [-3.782, -7.848, 13.851], [-3.808, -1.72, 13.851], [-0.77, -1.72, 13.851], [-5.315, -6.312, 15.651], [-5.32, -3.257, 15.651], [-5.313, -0.184, 15.651], [-5.308, -9.384, 15.651], [-2.277, -6.312, 15.651], [-2.282, -3.257, 15.651], [-2.275, -0.184, 15.651], [-2.27, -9.384, 15.651], [-3.793, -7.853, 16.372], [-3.799, -4.782, 16.364], [-3.797, -1.725, 16.372], [-3.791, -10.909, 16.364], [-0.755, -7.853, 16.372], [-0.76, -4.782, 16.364], [-0.759, -1.725, 16.372], [-0.753, -10.909, 16.364], [-3.796, -6.316, 17.413], [-3.798, -3.254, 17.414], [-3.794, -0.188, 17.413], [-3.792, -9.382, 17.414], [-0.758, -6.316, 17.413], [-0.76, -3.254, 17.414], [-0.756, -0.188, 17.413], [-0.754, -9.382, 17.414], [-5.313, -7.847, 18.155], [-5.314, -4.787, 18.156], [-5.315, -1.719, 18.155], [-5.314, -10.915, 18.156], [-2.275, -7.847, 18.155], [-2.276, -4.787, 18.156], [-2.277, -1.719, 18.155], [-2.276, -10.915, 18.156], [-3.795, -9.38, 19.966], [-3.795, -6.317, 19.965], [-3.795, -3.252, 19.966], [-3.794, -0.189, 19.965], [-0.756, -9.38, 19.966], [-0.757, -6.317, 19.965], [-0.757, -3.252, 19.966], [-0.756, -0.189, 19.965], [-2.276, -7.849, 20.687], [-2.276, -4.785, 20.685], [-2.275, -1.721, 20.687], [-2.276, -10.913, 20.685], [-5.314, -7.849, 20.687], [-5.314, -4.785, 20.685], [-5.314, -1.721, 20.687], [-5.314, -10.913, 20.685], [-3.795, -7.848, 21.745], [-3.795, -4.784, 21.743], [-3.795, -1.72, 21.745], [-3.794, -10.912, 21.743], [-0.757, -7.848, 21.745], [-0.757, -4.784, 21.743], [-0.756, -1.72, 21.745], [-0.756, -10.912, 21.743], [-2.276, -9.38, 22.464], [-2.276, -6.316, 22.465], [-2.276, -3.252, 22.464], [-2.275, -0.188, 22.465], [-5.314, -9.38, 22.464], [-5.314, -6.316, 22.465], [-5.314, -3.252, 22.464], [-5.314, -0.188, 22.465], [-3.795, -7.846, 24.275], [-3.794, -4.786, 24.275], [-3.794, -1.718, 24.275], [-3.796, -10.914, 24.275], [-0.757, -7.846, 24.275], [-0.756, -4.786, 24.275], [-0.756, -1.718, 24.275], [-0.757, -10.914, 24.275], [-2.278, -9.379, 25.016], [-2.277, -6.317, 25.017], [-2.273, -3.251, 25.016], [-2.274, -0.19, 25.017], [-5.317, -9.379, 25.016], [-5.315, -6.317, 25.017], [-5.311, -3.251, 25.016], [-5.313, -0.19, 25.017], [-2.279, -7.852, 26.066], [-2.274, -4.78, 26.059], [-2.272, -1.724, 26.066], [-2.278, -10.908, 26.059], [-5.318, -7.852, 26.066], [-5.312, -4.78, 26.059], [-5.31, -1.724, 26.066], [-5.316, -10.908, 26.059], [-3.801, -9.377, 26.78], [-3.796, -6.321, 26.78], [-3.789, -3.249, 26.779], [-3.794, -0.194, 26.78], [-0.762, -9.377, 26.78], [-0.757, -6.321, 26.78], [-0.75, -3.249, 26.779], [-0.756, -0.194, 26.78]]}}], "notes_on_the_results": {"notes": ["the search could add or remove atoms at the chemical potentials given, as if from a reservoir, and the interface energy includes what that gained; had the two crystals been their only source, with pure elements left over, the same cells would give 2.89 J/m², or less if those elements reacted in turn", "the valence edge is the highest level on the k-mesh, without spin–orbit coupling, so the gap and the hole barrier may be a little over this method's converged values"]}, "run_times": ["structure search with the learned potential PET-MAD, 2 runs (256 to 304 atoms): 1,181 to 1,868 s each on 16 vCPUs (AMD EPYC, Intel Xeon).", "r²SCAN relaxation (304 atoms): 684 s on 16 vCPUs (AMD EPYC).", "r²SCAN single point (304 atoms): 260 s on 60 vCPUs (AMD EPYC)."]}